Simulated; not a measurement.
{"material": "amorphous La₀.₈Y₀.₂O₁.₀₉N₀.₂₇ on monolayer MoSe₂", "family": "amorphous insulators on monolayer channels", "design": {"channel": "MoSe2", "host": "La", "guest": "Y", "share": 0.2, "nitrogen": 0.2}, "what": "one cell of amorphous La₀.₈Y₀.₂O₁.₀₉N₀.₂₇", "formula": "La31Y8N11O42", "method": "Quenched from the melt with the learned potential PET-MAD, which also gave the vibrations, and relaxed with its cell in r²SCAN (our DFT code). The gap with vibrations is from one snapshot, so its difference from the gap at rest is noisy. A gap is at Γ. It passes over one filled level for every 20 anions, and up to as many empty ones that are spread over fewer than ten atoms. The optical permittivity is from r²SCAN in VASP.", "check_against_measurements": {"summary": "This method failed its check, against 20 barriers for holes by photoemission on MoS₂ and WS₂ of one or more layers. A change of insulator was 1.31 eV off (root mean square), where 0.5 was allowed and predicting no change gives 1.28. The values were 1.0 eV off, and the worst, one each of TiO₂ and ZnO, 2.5 eV. Three changes of channel on silica were 0.95 eV off, against 0.57. Six conduction edges by internal photoemission were from 0.4 eV too low to 1.4 eV too high. These figures are from before hydrogen was tethered to the anions in the melt. The channel's gap, which the barrier for electrons subtracts, is unchecked, as are the density, the permittivity and the bonds.", "properties": {}}, "caveats": ["By our own rule, a cell is partly crystallised if its cations' strongest Bragg peak is over half a perfect crystal's. Glassy ones have 0.15 to 0.4 of it, and some lie between.", "The hybrid's gaps of these glasses can miss those of real films by about 2 eV either way. Silica's is 9.9 eV against a measured 8.9 (Afanas'ev and Stesmans, 2000)."], "quench_ps": 13.8, "partly_crystallised": true, "density_g_cm3": 5.954, "optical_permittivity_zz": 4.97, "gap_ev": {"r2scan": 2.457, "hse06": 3.188, "dielectric_dependent_pbe0": 3.562, "dielectric_dependent_pbe0_with_vibrations": 3.492}, "cations": {"La": {"anions_around": 5.839, "median_bond_angstrom": 2.474}, "Y": {"anions_around": 5.875, "median_bond_angstrom": 2.309}}, "largest_force_left_ev_angstrom": 0.053, "structure_from_learned_potential": {"lattice_angstrom": [[11.732, 0.0, 0.0], [0.0, 11.732, 0.0], [0.0, 0.0, 11.732]], "sites_fractional": [["La", 0.1328, 0.5254, 0.607], ["Y", 0.3212, 0.0782, 0.2484], ["La", 0.488, 0.1831, 0.9446], ["La", 0.3534, 0.7572, 0.6749], ["Y", 0.9919, 0.7839, 0.6007], ["La", 0.1086, 0.9137, 0.1154], ["La", 0.6629, 0.2024, 0.6864], ["La", 0.2592, 0.6222, 0.1827], ["N", 0.5742, 0.7434, 0.7962], ["La", 0.5743, 0.4853, 0.7898], ["N", 0.6644, 0.7618, 0.0783], ["O", 0.8465, 0.185, 0.7641], ["La", 0.1135, 0.2388, 0.9694], ["Y", 0.2435, 0.0037, 0.8131], ["N", 0.5985, 0.3888, 0.2781], ["N", 0.289, 0.1739, 0.8962], ["O", 0.9366, 0.3765, 0.995], ["La", 0.2824, 0.4805, 0.9118], ["N", 0.16, 0.3259, 0.558], ["Y", 0.9547, 0.4808, 0.8342], ["La", 0.78, 0.9466, 0.093], ["O", 0.3354, 0.8464, 0.8552], ["La", 0.2343, 0.8182, 0.3882], ["O", 0.0915, 0.928, 0.9129], ["O", 0.9458, 0.9465, 0.2116], ["Y", 0.6322, 0.9273, 0.7943], ["Y", 0.9416, 0.0249, 0.8193], ["O", 0.0884, 0.7127, 0.2254], ["La", 0.9159, 0.7302, 0.3344], ["La", 0.6132, 0.1483, 0.2536], ["O", 0.2612, 0.0088, 0.4159], ["La", 0.5508, 0.8382, 0.2721], ["O", 0.9471, 0.4293, 0.6478], ["La", 0.4193, 0.3768, 0.1824], ["O", 0.5392, 0.0826, 0.7914], ["O", 0.4835, 0.3199, 0.671], ["La", 0.8052, 0.5386, 0.5887], ["La", 0.1275, 0.735, 0.863], ["O", 0.3638, 0.2444, 0.3494], ["La", 0.4417, 0.6046, 0.4243], ["O", 0.2841, 0.8849, 0.2012], ["O", 0.8023, 0.9021, 0.8795], ["O", 0.6442, 0.6806, 0.3605], ["O", 0.4817, 0.014, 0.3149], ["N", 0.7672, 0.5392, 0.7854], ["O", 0.2547, 0.6637, 0.9974], ["N", 0.128, 0.3803, 0.8213], ["O", 0.9356, 0.1104, 0.9961], ["O", 0.9684, 0.6256, 0.9674], ["O", 0.8448, 0.5425, 0.2458], ["La", 0.7764, 0.7016, 0.9063], ["La", 0.2863, 0.2601, 0.7035], ["O", 0.9372, 0.9577, 0.6413], ["La", 0.8211, 0.3583, 0.3447], ["O", 0.9801, 0.6174, 0.4839], ["N", 0.961, 0.1543, 0.4534], ["O", 0.6082, 0.167, 0.4689], ["Y", 0.989, 0.2545, 0.6352], ["O", 0.4491, 0.6622, 0.218], ["O", 0.7122, 0.9624, 0.2882], ["N", 0.4514, 0.8121, 0.4785], ["La", 0.4659, 0.7258, 0.9727], ["O", 0.3075, 0.0666, 0.6463], ["O", 0.8217, 0.7893, 0.5073], ["O", 0.266, 0.652, 0.5095], ["O", 0.1675, 0.8495, 0.6725], ["O", 0.2619, 0.6059, 0.7559], ["O", 0.5567, 0.5556, 0.5797], ["O", 0.0524, 0.861, 0.4401], ["O", 0.6569, 0.0939, 0.0485], ["O", 0.207, 0.4349, 0.0984], ["La", 0.0027, 0.5, 0.1292], ["La", 0.1837, 0.3233, 0.3661], ["O", 0.0912, 0.1231, 0.7426], ["O", 0.0074, 0.3394, 0.261], ["N", 0.4779, 0.5155, 0.9772], ["La", 0.8039, 0.9976, 0.487], ["O", 0.0056, 0.6477, 0.7308], ["La", 0.791, 0.2427, 0.9872], ["La", 0.5311, 0.3462, 0.4738], ["Y", 0.9718, 0.136, 0.2589], ["La", 0.4597, 0.0231, 0.5166], ["N", 0.6498, 0.9582, 0.6099], ["O", 0.4417, 0.187, 0.1395], ["O", 0.7295, 0.3673, 0.5274], ["O", 0.3109, 0.4789, 0.3247], ["La", 0.1173, 0.0336, 0.5493], ["O", 0.8046, 0.2118, 0.2129], ["O", 0.6388, 0.2981, 0.8646], ["La", 0.6326, 0.758, 0.5668], ["La", 0.6506, 0.5783, 0.1894], ["O", 0.1439, 0.1104, 0.1794]]}, "structure_after_r2scan": {"lattice_angstrom": [[11.757, -0.219, -0.103], [-0.219, 12.362, 0.56], [-0.103, 0.56, 11.243]], "sites_fractional": [["La", 0.126, 0.5412, 0.5937], ["Y", 0.3187, 0.0782, 0.2646], ["La", 0.4546, 0.1611, 0.931], ["La", 0.3677, 0.7394, 0.7064], ["Y", 0.982, 0.7988, 0.6032], ["La", 0.1386, 0.9287, 0.1029], ["La", 0.664, 0.2405, 0.6632], ["La", 0.2623, 0.6332, 0.2054], ["N", 0.5937, 0.7568, 0.8248], ["La", 0.5671, 0.4864, 0.7988], ["N", 0.699, 0.7501, 0.094], ["O", 0.8333, 0.1812, 0.7556], ["La", 0.1486, 0.1982, 0.9594], ["Y", 0.2411, 0.9764, 0.8001], ["N", 0.6176, 0.3771, 0.249], ["N", 0.2697, 0.0624, 0.9634], ["O", 0.8962, 0.3905, 0.9776], ["La", 0.2787, 0.49, 0.9314], ["N", 0.1495, 0.3526, 0.5453], ["Y", 0.8997, 0.5147, 0.8224], ["La", 0.7724, 0.9428, 0.0965], ["O", 0.4072, 0.9034, 0.7931], ["La", 0.2269, 0.8141, 0.4144], ["O", 0.0758, 0.9051, 0.9015], ["O", 0.9532, 0.9416, 0.195], ["Y", 0.605, 0.9496, 0.8024], ["Y", 0.9389, 0.0322, 0.8185], ["O", 0.1072, 0.7491, 0.2246], ["La", 0.9325, 0.7702, 0.3161], ["La", 0.6156, 0.1278, 0.228], ["O", 0.2602, 0.9918, 0.4358], ["La", 0.5134, 0.8464, 0.3101], ["O", 0.9711, 0.4379, 0.681], ["La", 0.4571, 0.3907, 0.1333], ["O", 0.527, 0.115, 0.7421], ["O", 0.4881, 0.359, 0.5834], ["La", 0.8194, 0.5449, 0.531], ["La", 0.1077, 0.7214, 0.8788], ["O", 0.3108, 0.2104, 0.3918], ["La", 0.4435, 0.5612, 0.4592], ["O", 0.3172, 0.8921, 0.2298], ["O", 0.7866, 0.9252, 0.8843], ["O", 0.6437, 0.6153, 0.4317], ["O", 0.4829, 0.033, 0.3503], ["N", 0.7409, 0.5676, 0.7302], ["O", 0.2774, 0.7004, 0.9981], ["N", 0.3119, 0.3138, 0.875], ["O", 0.9517, 0.1118, 0.993], ["O", 0.9506, 0.6227, 0.974], ["O", 0.8465, 0.5269, 0.2925], ["La", 0.7757, 0.734, 0.9051], ["La", 0.299, 0.2728, 0.665], ["O", 0.944, 0.9636, 0.6439], ["La", 0.8118, 0.3108, 0.3437], ["O", 0.9956, 0.6512, 0.4818], ["N", 0.953, 0.1533, 0.4365], ["O", 0.6629, 0.1812, 0.4464], ["Y", 0.9748, 0.2743, 0.6232], ["O", 0.4629, 0.6692, 0.2365], ["O", 0.6941, 0.9511, 0.2884], ["N", 0.4354, 0.8041, 0.5025], ["La", 0.4868, 0.7261, 0.0018], ["O", 0.287, 0.0898, 0.6501], ["O", 0.8148, 0.7959, 0.5051], ["O", 0.2556, 0.6146, 0.4318], ["O", 0.1795, 0.8306, 0.6758], ["O", 0.2244, 0.5948, 0.767], ["O", 0.4692, 0.5929, 0.6546], ["O", 0.0442, 0.8826, 0.4352], ["O", 0.6278, 0.0705, 0.024], ["O", 0.1779, 0.4808, 0.1251], ["La", 0.9732, 0.4847, 0.131], ["La", 0.1805, 0.3381, 0.342], ["O", 0.0828, 0.1525, 0.7497], ["O", 0.9997, 0.3173, 0.2354], ["N", 0.4725, 0.5383, 0.9809], ["La", 0.7884, 0.0014, 0.49], ["O", 0.9902, 0.6602, 0.7342], ["La", 0.7942, 0.2305, 0.9654], ["La", 0.4932, 0.2876, 0.4049], ["Y", 0.9736, 0.1282, 0.2334], ["La", 0.4437, 0.0055, 0.5563], ["N", 0.6388, 0.9416, 0.6151], ["O", 0.4406, 0.1981, 0.1474], ["O", 0.8096, 0.3545, 0.5375], ["O", 0.3688, 0.4352, 0.3124], ["La", 0.1066, 0.0532, 0.5308], ["O", 0.8016, 0.1793, 0.1809], ["O", 0.6274, 0.3037, 0.8577], ["La", 0.6382, 0.7469, 0.6066], ["La", 0.6654, 0.5832, 0.2321], ["O", 0.1495, 0.1143, 0.1804]]}, "run_times": ["r²SCAN and HSE06 on the channel in our DFT code, 2 runs (3 to 12 atoms): 10 to 58 s each on 16 vCPUs (AMD EPYC).", "melt, quench and vibrations of the glass with PET-MAD, 6 runs (92 atoms): 670 to 2,050 s each on 4 vCPUs (AMD EPYC, Intel Xeon).", "r²SCAN relaxation of the glass in our DFT code, 6 runs (92 atoms): 387 to 1,083 s each on 16 vCPUs (AMD EPYC, Intel Xeon).", "levels of the glass in our DFT code, once with HSE06 and twice with dielectric-dependent PBE0, 6 runs (92 atoms): 293 to 588 s each on 16 vCPUs (AMD EPYC, Intel Xeon).", "melt and quench of the film with PET-MAD, 16 runs (118 atoms): 1,355 to 2,340 s each on 4 vCPUs (AMD EPYC).", "relaxation of the sheet on the film with PET-MAD and D3, 16 runs (154 atoms): 227 to 676 s each on 4 vCPUs (AMD EPYC, Intel Xeon).", "r²SCAN+rVV10 relaxation of the stack in our DFT code, 16 runs (154 atoms): 108 to 465 s each on 16 vCPUs (AMD EPYC, Intel Xeon)."]}